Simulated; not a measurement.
{"formula": "RhIr6Pt", "space_group": "P4/mmm", "property": "Bader charges", "method": {"name": "r²SCAN, with Bader's analysis of the density", "program": "our DFT code", "known_error": "In our tests on over 100 crystals, our DFT code's and VASP's mean charges of an element differed by 0.01 e in the median, and by about 0.3 e at most, in perchlorates, where our DFT code's match a calculation with all the electrons."}, "notes": ["Sites are numbered by element in the order of the structure's list, and are given only where an element's atoms differ by 0.05 e or more.", "A Bader charge is not an oxidation state: in a salt it's usually smaller, and in an alloy it also counts how the atoms share the space.", "Our own script averages the atoms' charges, and gives any maximum of the density on a bond between two like atoms of a non-metal or metalloid to those atoms.", "Electrons between the atoms, as in an electride, count as an atom's unless the density has a maximum there.", "The values leave out spin–orbit coupling."], "structure": {"cell": {"a": 3.849, "c": 7.702}, "sites": [["Rh", "1a", 0, 0, 0], ["Ir", "1c", 0.5, 0.5, 0], ["Ir", "1d", 0.5, 0.5, 0.5], ["Ir", "4i", 0, 0.5, 0.2462], ["Pt", "1b", 0, 0, 0.5]], "relaxed_in": "r²SCAN", "starting_structure": "a calculated one from the Alexandria database"}, "values": {"mean_charges_e": {"Rh": 0.18, "Ir": -0.01, "Pt": -0.14}, "charges_of_unlike_sites_e": {"Ir1": -0.03, "Ir2": 0.02, "Ir3": -0.01}, "mean_basin_volumes_Å3": {"Rh": 12.6, "Ir": 14.5, "Pt": 14.6}}, "ground_state": {"method": "r²SCAN", "program": "our DFT code", "energy_above_hull_meV_per_atom": 54, "magnetic_order": "none"}, "run_times": {"this_property": ["Our DFT code, r²SCAN single point with Bader charges (8 atoms, 810 k-points): 14 s on 4 vCPUs (AMD EPYC)."]}}